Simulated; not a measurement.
{"material": "amorphous SiO₂/largely crystalline HfO₂ with an oxide layer of 75% Zr and 25% B", "family": "dipole layers between amorphous silica and largely crystalline hafnia", "design": {"dopant": "B", "codopant": "Zr", "share": 75}, "added_cations_1e14_per_cm2": {"B": 1.81, "Zr": 5.44}, "method": "Learned potentials made this structure. NEP89 quenched the two films, and PET-MAD relaxed them, and then, with every mass set to 25 u, melted the middle of the stack at 5000 K, held it at 3200 K for 4.5 ps, cooled it to 1400 K in 9 ps and then to 100 K, and relaxed it. r²SCAN at 500 eV (PAW, Γ point, dipole correction) then relaxed it for up to 12 steps, towards 0.12 eV/Å. Atoms tagged 0 stayed where the potentials put them, and those tagged 2 moved as one body. The undoped stacks' and crystalline oxides' values were calculated beforehand in the DFT code, with the same PAW files. A threshold shift is the vacuum step of a blank, which is the same stack with a layer of HfO₂, less this stack's.", "check_against_measurements": "This method missed its check: for six elements, differences between mean shifts were 0.32 V off, where 0.25 was allowed and predicting no change gives 0.44. That supports a large change's direction, and not its size. The other quantities are unchecked. No measured shift was compared for B. No measured shift was compared for Zr.", "limits": "There is no silicon channel, gate metal or fixed charge, and the layer was put at the interface by hand. The potentials have no explicit long-range electrostatics. PET-MAD's energies favour large dipoles more than r²SCAN's do, so it probably exaggerates differences between layers. The slab's free faces can set its gap. The melt's height is fixed by an assumed volume for each oxide, which the added thickness mostly repeats.", "note": "This is one small glass. Its step scatters from glass to glass by 0.6 to 1.2 V, depending on the layer, so only the mean of many is a prediction. A state's shares are as the DFT code divides it among the atoms, and another division would give other shares.", "zero_of_the_shifts": "The blank only adds HfO₂ to HfO₂, which should shift nothing, yet its vacuum step lies 0.26 ± 0.05 V from that of the stack with no layer, for an unknown cause. So the zero of these shifts is unsure by about that much, and those from the blank were mostly more negative than the measured ones. This layer's mean shift is negative from the blank and positive from the stack with no layer, so the calculation doesn't show which way it moves a threshold.", "threshold_shift_of_all_cells_V": {"mean": -0.106, "standard_error": 0.074, "cells": 128, "mean_from_the_stack_with_no_layer": 0.158}, "r2SCAN": {"vacuum_step_hafnia_less_silica_eV": -1.794, "slab_gap_eV": 3.634, "highest_filled_state_shares": {"O": 0.95, "Si": 0.0, "Hf": 0.05, "Zr": 0.0, "B": 0.0}, "lowest_empty_state_shares": {"O": 0.4, "Si": 0.0, "Hf": 0.6, "Zr": 0.0, "B": 0.0}, "threshold_shift_V": 0.119, "largest_force_left_eV_per_angstrom": 0.342, "dopants": {"B": {"effective_coordination_number": 2.98, "oxygen_bond_angstrom": 1.375, "share_of_its_oxygens_on_Si": 0.17, "share_of_its_oxygens_on_Hf": 0.83}, "Zr": {"effective_coordination_number": 5.31, "oxygen_bond_angstrom": 2.093, "share_of_its_oxygens_on_Si": 0.44, "share_of_its_oxygens_on_Hf": 0.56}}, "Si_O_Si_bridges": 42, "oxygens_on_one_Si": 12, "O_O_bonds": 0}, "structure_from_the_learned_potentials": {"cell_angstrom": [10.5, 10.5, 29.0], "elements": "O O O Si O O O Si Si Si O O O O Si O O O O O O O O O O Si Si O O O Si Si O Si O O Si O O O Si Si Si O Si O O Si O O O O O O O O Si O Si O O Si Si O Si O Si Si O Si O O O Hf O O Hf O O Hf O O O Hf O O Hf Hf Hf O O Hf Hf O O O Hf Hf O O O O O O O Hf O Hf Hf Hf O O O O O O O Hf O O Hf O O Hf O Hf O O O Hf Hf O Hf O O O O O O O O Hf Hf O O O Zr O O Zr O O B O Zr O O O Zr O O B O O O Zr Zr", "tags": "10011101101011011000001010011010111000100000101001110010001011000011011122122111111212222111221121222212211112121222111122112111111121211222212111111111111111111111111", "positions_angstrom": [[8.76, 10.328, 11.872], [8.244, 7.063, 5.077], [1.873, 1.411, 6.896], [5.42, 5.843, 11.986], [10.254, 5.382, 13.951], [2.745, 5.852, 9.726], [1.326, 9.439, 7.165], [8.082, 6.326, 10.954], [10.325, 2.819, 9.48], [7.905, 9.722, 8.372], [10.29, 1.152, 13.308], [9.821, 8.393, 6.355], [8.026, 7.93, 10.939], [8.001, 2.353, 12.63], [4.308, 3.884, 6.285], [3.014, 1.119, 11.213], [4.671, 4.824, 12.968], [9.495, 9.501, 8.702], [7.973, 9.884, 5.161], [5.726, 4.216, 5.562], [7.394, 2.097, 5.429], [3.8, 10.243, 7.39], [9.71, 1.973, 10.703], [7.485, 3.846, 7.478], [7.654, 5.866, 9.449], [7.238, 3.66, 5.865], [0.405, 1.994, 6.645], [1.435, 2.833, 9.773], [7.028, 5.765, 12.047], [1.698, 5.361, 7.632], [5.607, 8.685, 13.44], [2.68, 9.256, 8.013], [3.79, 3.606, 10.499], [2.51, 10.034, 10.978], [7.641, 0.637, 14.544], [7.784, 0.582, 7.491], [1.443, 4.853, 6.101], [3.001, 4.612, 5.591], [5.006, 7.277, 12.784], [8.394, 4.509, 5.087], [8.338, 4.94, 8.336], [3.43, 1.327, 7.286], [1.965, 6.646, 8.571], [0.536, 7.417, 8.628], [7.571, 9.429, 11.215], [4.382, 4.26, 7.889], [9.485, 4.183, 9.27], [0.031, 8.687, 7.758], [7.431, 8.528, 7.334], [2.152, 9.912, 9.413], [3.537, 8.83, 11.249], [6.36, 9.495, 12.265], [0.649, 3.451, 6.008], [0.347, 5.81, 5.298], [7.111, 9.965, 9.75], [4.195, 2.248, 6.198], [9.213, 5.822, 5.613], [9.158, 5.789, 7.24], [7.227, 2.131, 14.053], [9.852, 1.128, 5.765], [5.119, 5.709, 10.383], [2.946, 2.312, 10.069], [8.248, 0.815, 5.937], [3.086, 7.684, 7.952], [8.273, 8.459, 5.918], [10.147, 2.132, 8.041], [10.311, 6.526, 12.772], [4.041, 4.854, 9.487], [3.798, 1.894, 8.758], [9.23, 1.413, 12.129], [1.41, 8.972, 14.542], [7.1, 8.606, 17.707], [9.215, 1.003, 21.648], [5.291, 9.84, 22.348], [9.733, 5.994, 19.8], [4.017, 2.697, 23.546], [5.49, 6.16, 22.036], [8.772, 9.851, 19.584], [9.485, 7.939, 21.243], [2.68, 4.265, 19.831], [0.434, 6.532, 15.964], [7.328, 6.63, 20.988], [6.226, 9.291, 20.45], [2.91, 7.723, 23.292], [9.887, 7.957, 18.085], [1.123, 4.373, 21.853], [5.384, 2.627, 22.006], [7.844, 0.96, 23.184], [0.453, 6.369, 21.836], [3.001, 6.915, 14.714], [8.188, 0.927, 17.605], [2.028, 7.975, 16.25], [2.67, 4.376, 23.155], [3.471, 9.678, 23.741], [8.953, 3.779, 21.316], [2.814, 1.666, 18.089], [0.052, 2.571, 22.112], [2.139, 0.708, 19.824], [6.09, 8.109, 22.837], [6.939, 5.948, 23.533], [3.877, 4.28, 21.51], [6.405, 4.346, 21.629], [2.753, 1.182, 15.55], [8.804, 9.481, 23.146], [1.216, 8.318, 22.383], [0.185, 5.799, 17.952], [9.249, 4.164, 18.239], [3.79, 0.03, 17.22], [7.983, 4.764, 19.692], [8.066, 7.582, 22.707], [4.407, 3.968, 18.831], [9.213, 2.63, 23.665], [0.021, 1.678, 16.596], [1.54, 2.706, 23.718], [1.641, 6.132, 23.597], [1.194, 0.714, 22.177], [3.978, 8.465, 16.858], [8.37, 7.831, 19.351], [5.534, 2.17, 19.902], [5.326, 5.794, 16.186], [10.302, 9.81, 21.584], [3.944, 7.75, 21.634], [1.31, 9.301, 20.17], [6.861, 0.356, 19.501], [6.228, 0.017, 23.923], [4.072, 5.264, 14.81], [5.705, 0.272, 17.906], [2.851, 3.884, 15.413], [7.71, 3.121, 15.258], [5.637, 7.13, 17.582], [10.101, 10.154, 17.794], [7.297, 6.244, 18.477], [7.977, 4.274, 23.031], [6.417, 8.555, 14.816], [6.508, 0.899, 21.619], [2.029, 6.198, 20.458], [5.159, 0.38, 15.635], [6.738, 2.713, 23.514], [9.369, 6.006, 23.043], [3.894, 0.901, 21.67], [4.096, 5.988, 23.555], [2.904, 7.929, 19.619], [2.77, 1.096, 23.316], [3.572, 9.847, 19.186], [1.355, 6.726, 12.36], [5.617, 2.252, 13.783], [7.051, 10.058, 16.174], [1.947, 2.576, 20.574], [4.581, 6.879, 19.208], [8.833, 2.755, 16.848], [1.546, 4.274, 18.16], [1.571, 9.714, 17.203], [0.066, 5.382, 15.256], [1.916, 7.002, 18.053], [10.099, 9.726, 14.0], [1.4, 9.704, 12.113], [10.475, 4.276, 16.073], [0.31, 0.953, 19.179], [2.593, 8.135, 12.935], [9.312, 9.665, 15.872], [9.636, 7.915, 13.268], [5.535, 3.237, 19.019], [6.794, 3.535, 18.532], [4.201, 9.536, 13.668], [9.536, 5.898, 11.488], [1.752, 2.737, 16.642], [4.114, 1.025, 14.14]]}, "structure_after_r2SCAN": {"cell_angstrom": [10.5, 10.5, 29.0], "elements": "O O O Si O O O Si Si Si O O O O Si O O O O O O O O O O Si Si O O O Si Si O Si O O Si O O O Si Si Si O Si O O Si O O O O O O O O Si O Si O O Si Si O Si O Si Si O Si O O O Hf O O Hf O O Hf O O O Hf O O Hf Hf Hf O O Hf Hf O O O Hf Hf O O O O O O O Hf O Hf Hf Hf O O O O O O O Hf O O Hf O O Hf O Hf O O O Hf Hf O Hf O O O O O O O O Hf Hf O O O Zr O O Zr O O B O Zr O O O Zr O O B O O O Zr Zr", "tags": "10011101101011011000001010011010111000100000101001110010001011000011011122122111111212222111221121222212211112121222111122112111111121211222212111111111111111111111111", "positions_angstrom": [[8.857, 10.264, 11.839], [8.244, 7.063, 5.077], [1.873, 1.411, 6.896], [5.549, 5.842, 11.842], [10.495, 5.11, 13.683], [2.764, 5.856, 9.717], [1.326, 9.439, 7.165], [8.174, 6.337, 10.903], [10.305, 2.796, 9.498], [7.905, 9.722, 8.372], [10.348, 1.03, 13.333], [9.821, 8.393, 6.355], [8.014, 7.928, 11.001], [7.992, 2.187, 12.714], [4.308, 3.884, 6.285], [3.008, 1.1, 11.192], [4.794, 4.769, 12.733], [9.495, 9.501, 8.702], [7.973, 9.884, 5.161], [5.726, 4.216, 5.562], [7.394, 2.097, 5.429], [3.8, 10.243, 7.39], [9.717, 1.987, 10.768], [7.485, 3.846, 7.478], [7.698, 5.943, 9.4], [7.238, 3.66, 5.865], [0.405, 1.994, 6.645], [1.421, 2.823, 9.777], [7.144, 5.69, 11.966], [1.698, 5.361, 7.632], [5.672, 8.718, 13.318], [2.68, 9.256, 8.013], [3.776, 3.614, 10.483], [2.567, 9.998, 10.974], [7.782, 1.06, 15.095], [7.784, 0.582, 7.491], [1.443, 4.853, 6.101], [3.001, 4.612, 5.591], [5.153, 7.297, 12.601], [8.394, 4.509, 5.087], [8.338, 4.94, 8.336], [3.43, 1.327, 7.286], [1.965, 6.646, 8.571], [0.536, 7.417, 8.628], [7.613, 9.451, 11.197], [4.382, 4.26, 7.889], [9.448, 4.15, 9.278], [0.031, 8.687, 7.758], [7.431, 8.528, 7.334], [2.141, 9.898, 9.42], [3.63, 8.81, 11.149], [6.402, 9.654, 12.229], [0.649, 3.451, 6.008], [0.347, 5.81, 5.298], [7.118, 9.964, 9.743], [4.195, 2.248, 6.198], [9.213, 5.822, 5.613], [9.158, 5.789, 7.24], [7.341, 2.381, 14.201], [9.852, 1.128, 5.765], [5.188, 5.715, 10.258], [2.936, 2.311, 10.064], [8.248, 0.815, 5.937], [3.086, 7.684, 7.952], [8.273, 8.459, 5.918], [10.147, 2.132, 8.041], [10.499, 6.375, 12.624], [4.049, 4.852, 9.46], [3.798, 1.894, 8.758], [9.276, 1.338, 12.178], [1.677, 8.586, 14.429], [7.369, 8.21, 17.488], [9.477, 0.479, 21.418], [5.554, 9.316, 22.119], [9.99, 5.502, 19.538], [4.28, 2.173, 23.316], [5.753, 5.636, 21.806], [9.067, 9.328, 19.432], [9.752, 7.406, 21.023], [2.94, 3.736, 19.61], [0.636, 6.172, 15.737], [7.598, 6.09, 20.752], [6.541, 8.747, 20.241], [3.173, 7.198, 23.063], [10.116, 7.495, 17.843], [1.385, 3.849, 21.623], [5.647, 2.103, 21.776], [8.107, 0.436, 22.954], [0.716, 5.845, 21.606], [3.217, 6.389, 14.52], [8.43, 0.473, 17.614], [2.294, 7.499, 16.057], [2.933, 3.852, 22.926], [3.734, 9.153, 23.511], [9.216, 3.272, 21.075], [3.014, 1.204, 17.923], [0.315, 2.047, 21.883], [2.392, 0.186, 19.645], [6.353, 7.584, 22.608], [7.202, 5.424, 23.303], [4.14, 3.756, 21.28], [6.668, 3.822, 21.399], [2.794, 0.623, 15.458], [9.067, 8.957, 22.916], [1.479, 7.794, 22.153], [0.432, 5.328, 17.673], [9.53, 3.676, 17.978], [3.974, -0.43, 17.033], [8.267, 4.28, 19.434], [8.328, 7.058, 22.478], [4.694, 3.468, 18.617], [9.476, 2.106, 23.436], [0.17, 1.299, 16.476], [1.802, 2.182, 23.488], [1.904, 5.607, 23.367], [1.457, 0.19, 21.948], [4.243, 8.04, 16.6], [8.622, 7.345, 19.133], [5.868, 1.69, 19.672], [5.52, 5.378, 15.955], [10.565, 9.286, 21.354], [4.207, 7.226, 21.404], [1.575, 8.762, 19.96], [7.137, -0.145, 19.308], [6.491, -0.507, 23.694], [4.313, 4.707, 14.609], [5.92, -0.216, 17.744], [3.205, 3.085, 15.018], [8.065, 3.473, 15.151], [5.923, 6.708, 17.336], [10.317, 9.691, 17.629], [7.552, 5.775, 18.223], [8.239, 3.75, 22.801], [6.593, 8.525, 14.611], [6.77, 0.375, 21.389], [2.312, 5.671, 20.244], [5.329, 0.277, 15.541], [7.001, 2.188, 23.284], [9.632, 5.482, 22.814], [4.157, 0.377, 21.44], [4.358, 5.464, 23.325], [3.161, 7.42, 19.403], [3.033, 0.572, 23.087], [3.826, 9.347, 18.986], [1.523, 6.626, 12.163], [5.718, 2.542, 14.077], [7.252, 9.833, 16.091], [2.21, 2.062, 20.383], [4.855, 6.434, 18.934], [8.902, 2.321, 16.616], [1.82, 3.806, 17.929], [1.797, 9.22, 17.062], [0.313, 5.032, 14.99], [2.172, 6.498, 17.833], [10.457, 9.511, 13.844], [1.512, 9.583, 12.136], [10.835, 3.9, 15.78], [0.556, 0.432, 19.034], [2.838, 7.911, 12.821], [9.47, 9.448, 15.639], [9.838, 7.734, 13.199], [5.827, 2.744, 18.772], [7.077, 3.043, 18.234], [4.266, 9.51, 13.6], [9.654, 5.899, 11.322], [1.9, 2.258, 16.455], [4.224, 1.101, 14.219]]}, "run_times": ["melt and quench of 2 cells with the learned potential PET-MAD, 64 runs (167 atoms): 2,121 to 6,222 s each on 4 vCPUs (AMD EPYC, Intel Xeon).", "r²SCAN relaxation, 128 runs (167 atoms): 126 to 1,137 s each on 16 vCPUs (AMD EPYC, Intel Xeon).", "HSE06 single point, 4 runs (167 atoms): 639 to 1,405 s each on 16 vCPUs (AMD EPYC, Intel Xeon)."]}